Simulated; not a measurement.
{"formula": "Cs2TlCa2Cl7", "space_group": "I4/mmm", "property": "orbital make-up of the electronic states", "method": {"name": "r²SCAN+rVV10, with Löwdin's projections of the states", "program": "our DFT code", "known_error": "In our tests on 61 crystals, our DFT code and VASP agreed within 0.05 eV on a centre and 1 point on a share nine times in ten, but another choice of orbitals often changes a share by 10 to 60% of itself, and typically moves a centre by 0.1 eV, or by 0.3 for an early metal's d and 0.7 for a metal's p."}, "notes": ["Our DFT code projects the states on free atoms' orbitals, made orthogonal by Löwdin's method, and our own script averages over energy, so counts and shares are approximate.", "A shell's centre is the mean energy of the middle 80% of its filled states, over all its element's atoms, and its marks are the means around their 10% and 90% points. Its count includes its share of the bonds, so a formally empty shell has one too.", "Energies are from the valence-band top, and states are counted down to −17 eV. A shell may have gaps between its marks, so its centre is a mean and needn't be a level. Weight in a distant band can pull a mark far out, and the centre too.", "The shares of the highest filled and the lowest empty state are means over any states that are degenerate with them. Those within 0.3 eV can differ, since a flatter band nearby can outweigh that state.", "The rest of the states lies in shells that aren't named, such as most elements' outer s, or in no orbital, as between the atoms. Most metals' empty p shells aren't projected on, so their neighbours' counts and shares take in part of that weight.", "The empty d shell of Ca is projected on for the shares, and not for the counts.", "The empty d shell of Cs isn't projected on, so the other atoms' shares take in part of that weight.", "The d shell of Ca is wide enough to take in part of the neighbours' states, so its weight in the filled states can be too high.", "These states are calculated without spin–orbit coupling, which would split Cs 5p and Tl 6p.", "The remaining notes are on the crystal's structure and ground state.", "Without spin–orbit coupling, the gap in r²SCAN+rVV10 of a halide of Tl or Pb is typically about 10% too narrow.", "With spin–orbit coupling a gap in r²SCAN+rVV10 is usually too narrow, so it needn't be nearer the real one than the gap without."], "structure": {"cell": {"a": 5.316, "c": 27.528}, "sites": [["Cs", "4e", 0, 0, 0.1814], ["Tl", "2a", 0, 0, 0], ["Ca", "4e", 0, 0, 0.403], ["Cl", "2b", 0, 0, 0.5], ["Cl", "4e", 0, 0, 0.3053], ["Cl", "8g", 0, 0.5, 0.0917]], "relaxed_in": "r²SCAN+rVV10", "starting_structure": "a calculated one from the Alexandria database"}, "values": {"filled_shells": {"Cs 5p": {"electrons_per_atom": 6.0, "centre_eV": -5.98, "lower_mark_eV": -6.0, "upper_mark_eV": -5.9}, "Tl 6s": {"electrons_per_atom": 2.0, "centre_eV": -2.91, "lower_mark_eV": -3.4, "upper_mark_eV": -0.7}, "Tl 6p": {"electrons_per_atom": 0.6, "centre_eV": null, "lower_mark_eV": null, "upper_mark_eV": -0.7}, "Cl 3p": {"electrons_per_atom": 5.7, "centre_eV": -0.94, "lower_mark_eV": -1.9, "upper_mark_eV": -0.3}}, "shares_within_0.3_eV_of_the_valence_band_top_percent": {"Cl 3p": 98, "the rest": 1}, "shares_within_0.3_eV_of_the_conduction_band_bottom_percent": {"Tl 6p": 80, "Cl 3p": 5, "Ca 3d": 2, "the rest": 13}, "shares_of_the_highest_filled_state_percent": {"Cl 3p": 98, "Tl 6s": 1, "the rest": 1}, "shares_of_the_lowest_empty_state_percent": {"Tl 6p": 70, "Cl 3p": 2, "Ca 3d": 1, "the rest": 27}}, "ground_state": {"method": "r²SCAN+rVV10", "program": "our DFT code", "energy_above_hull_meV_per_atom": 44, "magnetic_order": "none"}, "notes_on_the_results": {"notes": ["Part of Tl 6p lies far down, among the s bands, which pull its lower mark down to −13.3 eV, and can pull its centre too, which comes out at −3.14 eV, so neither is given as a value.", "The highest energy at which Cs 5p holds most of the states is −5.87 eV, and the next band begins 2.40 eV above that."]}, "run_times": {"this_property": ["Our DFT code, r²SCAN+rVV10 single point with density of states, 2 runs (12 atoms, 5×5×5 k-mesh, 11×11×11 k-mesh for the density of states): 43 to 44 s each on 16 vCPUs (Intel Xeon).", "Of these, the runs added for the analysis of the shells (methods run: r²SCAN+rVV10) used 12 vCPU-minutes.", "Of these, the runs added for the analysis of the band edges (methods run: r²SCAN+rVV10) used 11 vCPU-minutes.", "A calculation may also rest on runs that weren't added for it."]}}